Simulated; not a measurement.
{"formula": "CaCrSi2O6", "space_group": "C2/c", "property": "relaxed structure and formation energy", "method": {"name": "r²SCAN+U (U = 1 eV on Cr)", "program": "dft", "known_error": "On oxides and halides with a U in our tests, it missed measured formation enthalpies by 0.03 eV per atom and volumes by 1% on average. Its competing phases and elements may have used any of our builds. Put on one zero, their energies agreed within 0.13 meV per atom in nine of ten, but about one magnetic run in fifty ended in another state."}, "notes": ["A learned potential took the relaxation's first steps, and DFT finished it. No distortion of lower symmetry was looked for, except any that an order of spins or orbitals brings, so the crystal may be unstable against one.", "The hull is built from a list of measured and predicted phases of these elements, in the same method. Most of those were relaxed by a learned potential and then loosely by DFT, which in a few left the potential's cell as it was.", "The energies of the metals with a U, and of O₂, F₂ and Cl₂, each have a shift that is fitted to measured formation enthalpies.", "A label such as O1 counts that element's sites, in the structure's order.", "The formation energy is relative to fcc Ca, Cr's fitted energy, diamond Si and O₂'s fitted energy.", "Our list of phases has no other structure of this formula, so none was compared.", "The relaxed crystal is itself among the listed phases, one from the Materials Project.", "Its gap is called direct or indirect in the zone of the magnetic cell, which is twice as large as the crystal's primitive cell and folds its bands.", "In our tests on oxides, the gap in r²SCAN with a U missed measured ones by 0.5 eV on average, and was about as often too wide as too narrow.", "r²SCAN+U can choose the wrong magnetic order, or give one to a crystal that really has none."], "caution": "Some of these results are doubtful; see the notes after them.", "values": {"formation_energy_eV_per_atom": -2.958, "energy_above_hull_meV_per_atom": 77, "band_gap_eV": 1.63, "gap_is_direct": true, "least_direct_gap_eV": 1.63, "density_g_per_cm3": 3.51, "volume_Å3_per_atom": 11.54, "magnetic_order": "antiferromagnetic", "kind_of_order_is_decided_in_this_method": true, "net_moment_μB_per_formula_unit": 0.0, "dimensions_of_bonding": 3, "is_polar": false, "nearest_neighbours_Å": {"Si–O": 1.58, "Cr–O": 2.03, "Ca–O": 2.29}, "neighbours": {"Ca": "8 O (4 at 2.29 to 2.40 and 4 at 2.69 to 2.75 Å)", "Cr": "6 O (2 at 2.03, 2 at 2.17 and 2 at 2.28 Å) [CrO₆ octahedron, uneven bonds, angles 79 to 96°]", "Si": "4 O at 1.58 to 1.69 Å [SiO₄ tetrahedron, angles 104 to 116°]", "O1": "1 Si at 1.61 Å, 2 Cr at 2.03 and 2.28 Å and 1 Ca at 2.40 Å", "O2": "1 Si at 1.58 Å, 1 Cr at 2.17 Å and 1 Ca at 2.29 Å", "O3": "2 Si at 1.67 and 1.69 Å (137° apart) and 2 Ca at 2.69 and 2.75 Å"}, "shortest_distances_of_other_pairs_Å": {"Si–Si": 3.12, "Ca–Si": 3.13, "Cr–Cr": 3.14, "Cr–Si": 3.21, "Ca–Cr": 3.24}, "lowest_mixture_of_other_formulas": [{"formula": "Ca3Cr2Si3O12", "space_group": "Ia-3d", "share_of_atoms": 0.667, "formation_energy_eV_per_atom": -3.149, "structure_is_from": "the Materials Project"}, {"formula": "SiO2", "space_group": "P3_221", "share_of_atoms": 0.3, "formation_energy_eV_per_atom": -3.12, "structure_is_from": "the Materials Project"}, {"formula": "Cr", "share_of_atoms": 0.033}], "energy_above_that_mixture_meV_per_atom": 77}, "structure": {"cell": {"a": 9.955, "b": 9.253, "c": 5.216, "beta": 106.08}, "sites": [["Ca", "4e", 0, 0.1978, 0.25], ["Cr", "4e", 0, 0.5946, 0.25], ["Si", "8f", 0.2145, 0.0925, 0.7749], ["O", "8f", 0.1171, 0.4044, 0.137], ["O", "8f", 0.1386, 0.2408, 0.6736], ["O", "8f", 0.1548, 0.0217, 0.0164]], "relaxed_in": "r²SCAN+U (U = 1 eV on Cr)", "before_relaxation": {"source": "a calculated one from the Materials Project", "space_group": "C2/c", "cell": {"a": 10.094, "b": 9.41, "c": 5.308, "beta": 106.63}, "sites": [["Ca", "4e", 0, 0.2012, 0.25], ["Cr", "4e", 0, 0.5956, 0.25], ["Si", "8f", 0.2142, 0.0914, 0.77], ["O", "8f", 0.1174, 0.4051, 0.1398], ["O", "8f", 0.1374, 0.2389, 0.6732], ["O", "8f", 0.1553, 0.0182, 0.0067]]}}, "notes_on_the_results": {"notes": ["In a separate calculation of its elastic constants at 0 K, a strain lowered the structure's energy, so it came out mechanically unstable. These values are for it undistorted.", "Through its 8 O, Ca shares edges with 2 Ca, 3 Cr and 4 Si, and corners with 4 Si. Through its 6 O, Cr shares edges with 3 Ca and 2 Cr, and corners with 6 Si. Through its 4 O, Si shares edges with 2 Ca, and corners with 2 Ca, 3 Cr and 2 Si (Si–O–Si 137°).", "The lowest calculated mixture of competing phases rests on the fitted energy of Cr, with which that metal's compounds are usually off by 0.1 eV for each of its atoms, and seldom by over 0.3. Alloys and other metal-rich compounds of Cr are left out in r²SCAN+U, and one of them might lower the mixture.", "Occupations of the d shells' natural orbitals, out of 1 for each spin, with U = 1 eV on Cr: Cr, majority 0.99 × 3, 0.98, 0.20 and minority 0.14, 0.09, 0.05, 0.04, 0.03.", "The electrons with a U may settle in several states, and this is the lowest that a search found in this cell."]}, "run_times": {"relaxation_and_ground_state": ["The learned potential PET-OMat, first guess at the structure, which DFT may not use (20 atoms): 7 s on 4 vCPUs (Intel Xeon).", "r²SCAN+U single point, 5 runs (spin-polarised): from 11 s (20 atoms, 40 k-points) to 59 s (40 atoms, 84 k-points) on 4 vCPUs, summing to 1.9 min.", "r²SCAN+U single point (20 atoms, 168 k-points, spin-polarised): 15 s on 16 vCPUs (Intel Xeon).", "r²SCAN+U search for the lowest filling of the orbitals, 2 runs (spin-polarised, light settings): 13 s (20 atoms, 12 k-points) and 17 s (40 atoms, 6 k-points) on 4 vCPUs.", "r²SCAN+U relaxation, 2 runs (spin-polarised, 6 steps): 22 s (20 atoms, 40 k-points) and 64 s (40 atoms, 24 k-points) on 4 vCPUs.", "r²SCAN+U single point, 5 runs (20 atoms, spin-polarised, light settings): from 16 s (48 k-points) to 23 s (45 k-points) on 4 vCPUs (AMD EPYC), summing to 91 s.", "r²SCAN+U single point, 8 runs (40 atoms, 24 k-points, spin-polarised, light settings): 10 to 16 s each on 16 vCPUs (AMD EPYC), summing to 1.8 min.", "r²SCAN+U single point with band energies, 2 runs (40 atoms, 84 k-points, spin-polarised): 24 s (bands at 22 k-points) and 51 s (bands at 81 k-points) on 16 vCPUs (AMD EPYC).", "Together these used 74 vCPU-minutes."]}}